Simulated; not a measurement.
{"formula": "Mg2InVN4", "space_group": "Pmn2_1", "property": "Bader charges", "method": {"name": "r²SCAN, with Bader's analysis of the density", "program": "our DFT code", "known_error": "In our tests on over 100 crystals, our DFT code's and VASP's mean charges of an element differed by 0.01 e in the median, and by about 0.3 e at most, in perchlorates, where our DFT code's match a calculation with all the electrons."}, "notes": ["A Bader charge is not an oxidation state: in a salt it's usually smaller, and in an alloy it also counts how the atoms share the space.", "Our own script averages the atoms' charges, and gives any maximum of the density on a bond between two like atoms of a non-metal or metalloid to those atoms.", "The remaining notes are on the crystal's structure and ground state.", "The gap in r²SCAN is typically 20 to 30% too narrow, by our tests."], "values": {"mean_charges_e": {"Mg": 1.7, "In": 1.56, "V": 2.0, "N": -1.74}, "mean_basin_volumes_Å3": {"Mg": 5.3, "In": 15.0, "V": 7.8, "N": 17.3}}, "structure": {"cell": {"a": 6.659, "b": 5.797, "c": 5.313}, "sites": [["Mg", "4b", 0.2481, 0.1677, 0], ["In", "2a", 0, 0.3444, 0.4987], ["V", "2a", 0, 0.6735, 0.9933], ["N", "2a", 0, 0.3722, 0.0898], ["N", "2a", 0, 0.6846, 0.6562], ["N", "4b", 0.2236, 0.8234, 0.1064]], "relaxed_in": "r²SCAN", "starting_structure": "a calculated one from the Alexandria database"}, "ground_state": {"method": "r²SCAN", "program": "our DFT code", "energy_above_hull_meV_per_atom": 10, "magnetic_order": "none"}, "run_times": {"this_property": ["Our DFT code, r²SCAN single point with Bader charges (16 atoms, 200 k-points): 32 s on 4 vCPUs (AMD EPYC)."]}}